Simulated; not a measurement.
{"formula": "Cu2NiAl", "space_group": "Pmmn", "property": "plasma frequency and Fermi velocity", "method": {"name": "r²SCAN", "program": "The DFT code and BoltzTraP2 26.3.1", "known_error": "In our tests on 28 metals, its plasma frequencies missed the measured ones by 13% in the median and were mostly too high, most of all in the magnets Fe and FeSn, at 1.7 and 2.6 times the measured."}, "notes": ["BoltzTraP2 interpolated the bands from 2420 irreducible k-points. The sums over the Fermi surface are at 300 K, without spin–orbit coupling. The plasma frequency is Drude's, unscreened. All electrons are taken to have one mean free path λ, which isn't calculated. Correlations that make electrons heavier are left out."], "caution": "The crystal's structure or ground state is in some doubt; see the notes after the results.", "structure": {"origin_choice": 2, "cell": {"a": 4.118, "b": 5.014, "c": 4.506}, "sites": [["Cu", "4e", 0.25, 0.0004, 0.1569], ["Ni", "2a", 0.25, 0.25, 0.6578], ["Al", "2b", 0.25, 0.75, 0.6531]], "relaxed_in": "r²SCAN", "starting_structure": "a calculated one from the Open Quantum Materials Database"}, "values": {"plasma_frequency_eV": 6.69, "rms_fermi_velocity_1e5_m_per_s": 7.46, "resistivity_times_mean_free_path_1e-16_ohm_m2": 8.41, "lowest_plasma_frequency_eV": 5.99, "highest_plasma_frequency_eV": 7.51, "resistivity_times_mean_free_path_along_best_axis_1e-16_ohm_m2": 6.77, "resistivity_times_mean_free_path_along_worst_axis_1e-16_ohm_m2": 9.89}, "ground_state": {"method": "r²SCAN", "program": "dft", "energy_above_hull_meV_per_atom": 60, "magnetic_order": "none"}, "notes_on_the_results": {"notes": ["The plasma frequency is 7.51 eV along a, 6.49 along b and 5.99 along c, with a root mean square of 6.69. On their own k-mesh, these sums have 0.36 states per eV and atom at the Fermi level.", "The resistivity times λ is 6.77 × 10⁻¹⁶ Ω m² along a, 9.28 along b and 9.89 along c, with a harmonic mean of 8.41.", "The remaining notes are on the crystal's structure and ground state.", "Another structure of this formula, one from Alexandria in space group P4/mmm, lies 7 meV per atom below the crystal."]}, "run_times": {"this_property": ["r²SCAN single point with band energies (8 atoms, 490 k-points, bands at 144 k-points): 30 s on 4 vCPUs (Intel Xeon).", "r²SCAN single point with band energies, 8 runs (8 atoms, 490 k-points): from 5 s (bands at 320 k-points) to 25 s (bands at 806 k-points) on 16 vCPUs, summing to 1.9 min.", "BoltzTraP2, band interpolation and Boltzmann transport, 4 runs (8 atoms, 6 bands): from 11 s (364 irreducible k-points) to 51 s (2,420 irreducible k-points) on 4 vCPUs (AMD EPYC), summing to 89 s.", "Together these used 39 vCPU-minutes."]}}